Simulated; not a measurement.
{"formula": "SrPa2Se5", "space_group": "I4/mcm", "property": "Bader charges", "method": {"name": "r²SCAN+rVV10, with Bader's analysis of the density", "program": "our DFT code", "known_error": "In our tests on over 100 crystals, our DFT code's and VASP's mean charges of an element differed by 0.01 e in the median, and by about 0.3 e at most, in perchlorates, where our DFT code's match a calculation with all the electrons."}, "notes": ["A Bader charge is not an oxidation state: in a salt it's usually smaller, and in an alloy it also counts how the atoms share the space.", "Our own script averages the atoms' charges, and gives any maximum of the density on a bond between two like atoms of a non-metal or metalloid to those atoms.", "Electrons between the atoms, as in an electride, count as an atom's unless the density has a maximum there.", "The values leave out spin–orbit coupling.", "The remaining notes are on the crystal's structure and ground state.", "Few compounds of Pa have been made, so a missing competing phase is likelier than usual.", "A partly filled 5f shell has several states in r²SCAN, and a calculation can end in one that is up to 0.1 eV per atom above the lowest, with another gap and another ranking of the magnetic orders.", "r²SCAN puts the filled 5f levels of protactinium too high and the empty ones too low, which can close a gap, and then makes its magnetic order unreliable.", "r²SCAN+rVV10 can give a metal moments that are too large, or that the real one lacks, and can choose the wrong order."], "caution": "The crystal's structure or ground state is in some doubt; see the notes after the results.", "values": {"mean_charges_e": {"Sr": 1.56, "Pa": 1.97, "Se": -1.1}, "mean_basin_volumes_Å3": {"Sr": 19.5, "Pa": 19.9, "Se": 29.2}}, "structure": {"cell": {"a": 7.783, "c": 13.569}, "sites": [["Sr", "4a", 0, 0, 0.25], ["Pa", "8h", 0.1547, 0.6547, 0], ["Se", "4c", 0, 0, 0], ["Se", "16l", 0.1507, 0.6507, 0.3622]], "relaxed_in": "r²SCAN+rVV10", "starting_structure": "a calculated one from the Open Quantum Materials Database"}, "ground_state": {"method": "r²SCAN+rVV10", "program": "our DFT code", "energy_above_hull_meV_per_atom": 20, "magnetic_order": "ferromagnetic", "kind_of_order_is_decided_in_this_method": false}, "notes_on_the_results": {"notes": ["The remaining notes are on the crystal's structure and ground state.", "The crystal lies 20 meV per atom above another structure of this formula, one built by analogy with a form of SrTh₂Se₅, in space group P2_1/c.", "The ground state's moments on protactinium are the spins alone, without the orbital moments that spin–orbit coupling brings. The real moments on protactinium, and their order, may be quite different, or they may vanish.", "The magnetic order is undecided, since the lowest states are too close to rank with confidence.", "Spin–orbit coupling takes the ground state's density of states at the Fermi level from 0.41 to 0.74 per eV per atom. So large a change may come from a sharp peak, and is then unreliable."]}, "run_times": {"this_property": ["Our DFT code, r²SCAN+rVV10 single point with Bader charges (16 atoms, 256 k-points, spin-polarised): 2.7 min on 16 vCPUs (Intel Xeon)."]}}